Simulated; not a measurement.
{"formula": "Ba3In2Al2", "space_group": "C2/m", "property": "orbital make-up of the electronic states", "method": {"name": "r²SCAN, with Löwdin's projections of the states", "program": "our DFT code", "known_error": "In our tests on 61 crystals, our DFT code and VASP agreed within 0.05 eV on a centre and 1 point on a share nine times in ten, but another choice of orbitals often changes a share by 10 to 60% of itself, and typically moves a centre by 0.1 eV, or by 0.3 for an early metal's d and 0.7 for a metal's p."}, "notes": ["Our DFT code projects the states on free atoms' orbitals, made orthogonal by Löwdin's method, and our own script averages over energy, so counts and shares are approximate.", "A shell's centre is the mean energy of the middle 80% of its filled states, over all its element's atoms, and its marks are the means around their 10% and 90% points. Its count includes its share of the bonds, so a formally empty shell has one too.", "Energies are from the Fermi level, and states are counted down to −17 eV. A shell may have gaps between its marks, so its centre is a mean and needn't be a level. Weight in a distant band can pull a mark far out, and the centre too.", "Densities of states are of both spins, and are converged to about 5%, except beside narrow peaks and in dips. Those at the Fermi level are averaged over about 0.1 eV, so beside a steep edge they take in its tail.", "The rest of the states lies in shells that aren't named, such as most elements' outer s, or in no orbital, as between the atoms. Most metals' empty p shells aren't projected on, so their neighbours' counts and shares take in part of that weight.", "The empty d shell of Ba is projected on for the shares, and not for the counts.", "The d shell of Ba is wide enough to take in part of the neighbours' states, so its weight at the Fermi level can be too high.", "These states are calculated without spin–orbit coupling, which would split Ba 5p and In 5p."], "values": {"filled_shells": {"Ba 5p": {"electrons_per_atom": 6.0, "centre_eV": -14.05, "lower_mark_eV": -14.3, "upper_mark_eV": -13.9}, "In 5s": {"electrons_per_atom": 1.5, "centre_eV": -5.07, "lower_mark_eV": -6.4, "upper_mark_eV": -2.6}, "In 5p": {"electrons_per_atom": 2.7, "centre_eV": -1.2, "lower_mark_eV": -5.2, "upper_mark_eV": -0.3}, "Al 3p": {"electrons_per_atom": 2.7, "centre_eV": -1.83, "lower_mark_eV": -5.9, "upper_mark_eV": -0.4}}, "states_at_the_fermi_level_per_eV_per_atom": 0.53, "mean_states_per_eV_per_atom_in_ranges_from_the_fermi_level": {"−1.5 to 0 eV": 0.79, "−0.3 to 0 eV": 0.6, "0 to 0.3 eV": 0.57, "0 to 1.5 eV": 0.71}, "shares_at_the_fermi_level_percent": {"Ba 5d": 39, "In 5p": 35, "Al 3p": 19, "In 5s": 1, "the rest": 6}, "states_at_the_fermi_level_per_eV_per_atom_of_its_element": {"Ba 5d": 0.48, "In 5s": 0.022, "In 5p": 0.64, "Al 3p": 0.36}}, "structure": {"cell": {"a": 13.241, "b": 4.582, "c": 9.444, "beta": 116.29}, "sites": [["Ba", "2a", 0, 0, 0], ["Ba", "4i", 0.1945, 0, 0.6432], ["In", "4i", 0.4882, 0, 0.6674], ["Al", "4i", 0.2989, 0, 0.0635]], "relaxed_in": "r²SCAN", "starting_structure": "a calculated one from the Alexandria database"}, "ground_state": {"method": "r²SCAN", "program": "our DFT code", "energy_above_hull_meV_per_atom": 43, "magnetic_order": "none"}, "notes_on_the_results": {"notes": ["Within 1.5 eV of the Fermi level the density of states, per eV and atom and averaged over about 0.1 eV, is highest (1.23) at −0.75 eV. It stays above half of that from −1.03 to −0.18 eV. Within 1.5 eV of the Fermi level it is lowest (0.34) at the upper end of that range."]}, "run_times": {"this_property": ["Our DFT code, r²SCAN single point with density of states, 2 runs (7 atoms, 9×9×9 k-mesh, 16×16×16 k-mesh for the density of states): 80 to 94 s each on 16 vCPUs (AMD EPYC).", "Of these, the runs added for the analysis of the shells (methods run: r²SCAN) used 21 vCPU-minutes.", "Of these, the runs added for the analysis of the Fermi level (methods run: r²SCAN) used 25 vCPU-minutes.", "A calculation may also rest on runs that weren't added for it."]}}